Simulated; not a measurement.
{"formula": "SrTaO2N", "space_group": "Cc", "property": "band gap under pressure", "method": {"name": "r²SCAN, from cells of slightly less and more volume with the shape and atoms relaxed, at 0 K", "program": "dft", "known_error": "In our tests of r²SCAN on nine mostly stiff crystals without moments, the gap's dE/d ln V was on average 1.0 eV from the measured one and its dE/dP 7 meV per GPa, though a soft crystal's error per GPa can be many times that."}, "notes": ["The slopes leave out spin–orbit coupling, which can change them.", "The remaining notes are on the crystal's structure and ground state.", "The gap in r²SCAN is typically 20 to 30% too narrow, by our tests."], "caution": "Some of these results are doubtful; see the notes after them.", "structure": {"cell": {"a": 9.792, "b": 5.763, "c": 5.744, "beta": 125.68}, "sites": [["Sr", "4a", 0, 0.2493, 0], ["Ta", "4a", 0.2479, 0.2666, 0.7511], ["O", "4a", 0.2151, 0.0046, 0.4352], ["O", "4a", 0.4929, 0.1993, 0.971], ["N", "4a", 0.267, 0.4959, 0.0048]], "relaxed_in": "r²SCAN", "starting_structure": "a calculated one from the Open Quantum Materials Database"}, "values": {"gap_slope_with_pressure_meV_per_GPa": null, "gap_slope_with_log_volume_eV": null, "least_direct_gap_slope_with_log_volume_eV": null, "hydrostatic_bulk_modulus_GPa": 150}, "ground_state": {"method": "r²SCAN", "program": "dft", "energy_above_hull_meV_per_atom": 0, "band_gap_eV": 1.66, "band_gap_with_spin_orbit_eV": 1.6, "magnetic_order": "none"}, "notes_on_the_results": {"notes": ["With 2% less and more volume (steps of 0.02 in ln V), and the shape and atoms relaxed, the pressure changes by +3.40 and −2.61 GPa, which is a bulk modulus of 150 GPa. Each 1% of volume changes a by 0.29%, b by 0.31% and c by 0.47%, and the angles too.", "The r²SCAN gap changes by −118 meV when squeezed and by +151 meV when stretched. Those make no single slope. The squeezed side alone gives a dE/d ln V of 5.88 eV and the stretched side 7.53, and neither counts as a result.", "The least direct gap changes by −102 meV when squeezed and by +151 meV when stretched. Those make no single slope. The squeezed side alone gives a dE/d ln V of 5.12 eV and the stretched side 7.53, and neither counts as a result.", "The remaining notes are on the crystal's structure and ground state.", "The crystal's relaxation began in space group P1 with 10 atoms in the primitive cell, and ended within 0.03 Å of the higher symmetry of space group Cc."]}, "run_times": {"this_property": ["r²SCAN relaxation in a fixed cell, 11 runs (10 atoms, 7×7×7 k-mesh): from 25 s (4 steps) to 44 s (6 steps) on 16 vCPUs (AMD EPYC), summing to 6.7 min.", "r²SCAN single point with band energies, 3 runs (10 atoms, 4×4×4 k-mesh): from 18 s (bands at 120 k-points) to 23 s (bands at 119 k-points) on 4 vCPUs (AMD EPYC), summing to 62 s.", "Together these used 1.9 vCPU-hours."]}}